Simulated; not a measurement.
{"formula": "ScAl2F9", "space_group": "P-3m1", "property": "Seebeck coefficient against doping and temperature", "of": {"carriers": "electrons"}, "method": {"name": "Boltzmann equation at a constant relaxation time, on HSE06's bands with spin–orbit coupling, as our own script fitted them to its levels and r²SCAN's", "program": "The DFT code and BoltzTraP2 26.3.1", "known_error": "In our only tests with gaps over 1 eV in r²SCAN, on three oxides and TiCoSb, whose gaps reach 2.2 eV, it fell short of all 14 measured coefficients, typically by a third."}, "notes": ["BoltzTraP2 interpolated the bands from 188 k-points that symmetry leaves distinct, and misses further points near the edges by about 2 meV.", "Each mass is that of one parabolic band with as many electrons and the same conductivity or Seebeck coefficient.", "The values without an axis are for grains of all orientations side by side.", "While one sign of carrier conducts, the coefficient depends on how the relaxation time changes with energy, and not on its length. The second set of values has scattering in proportion to the density of states, which in doped crystals missed measurements by more, nearly always falling short, and sometimes had the wrong sign.", "Doping only moves the Fermi level in the static crystal's bands, which is crude at 10²¹ per cm³. Phonon drag and polarons are left out, and whether the crystal can be so doped or so heated isn't calculated.", "The remaining notes are on the crystal's structure and ground state.", "The gap of a halide in r²SCAN is typically 25 to 35% too narrow, by our tests."], "caution": "Some of these results are doubtful; see the notes after them.", "structure": {"cell": {"a": 5.269, "c": 6.531}, "sites": [["Sc", "1a", 0, 0, 0], ["Al", "2d", "1/3", "2/3", 0.3471], ["F", "3f", 0.5, 0, 0.5], ["F", "6i", 0.1749, 0.8251, 0.1843]], "relaxed_in": "r²SCAN", "starting_structure": "a calculated one, made by putting other elements into a structure from the Materials Project or the Crystallography Open Database and relaxing it with the learned potential PET-OMat"}, "values": {"net_doping_per_cm3": [1e+18, 1e+19, 1e+20, 1e+21], "seebeck_coefficient_microvolt_per_K": {"300 K": [-879, -680, -482, -283], "600 K": [-902, -704, -506, -306], "900 K": [-907, -709, -510, -310]}, "seebeck_coefficient_with_scattering_by_density_of_states_microvolt_per_K": {"300 K": [-830, -632, -435, -247], "600 K": [-894, -695, -497, -299], "900 K": [-904, -706, -509, -310]}, "seebeck_coefficient_by_axis_microvolt_per_K": {"a": {"300 K": [-882, -684, -486, -286], "600 K": [-904, -706, -508, -308], "900 K": [-909, -710, -512, -311]}, "c": {"300 K": [-831, -633, -434, -234], "600 K": [-863, -664, -466, -265], "900 K": [-876, -678, -479, -279]}}, "conductivity_over_relaxation_time_1e18_per_ohm_m_s": {"300 K": [0.0011, 0.011, 0.11, 1.1], "600 K": [0.00077, 0.0077, 0.077, 0.76], "900 K": [0.00058, 0.0058, 0.057, 0.56]}, "conductivity_over_relaxation_time_by_axis_1e18_per_ohm_m_s": {"a": {"300 K": [0.0016, 0.016, 0.16, 1.6], "600 K": [0.0011, 0.011, 0.11, 1.1], "900 K": [0.00083, 0.0083, 0.083, 0.81]}, "c": {"300 K": [0.00024, 0.0024, 0.024, 0.22], "600 K": [0.00011, 0.0011, 0.011, 0.11], "900 K": [7.1e-05, 0.00071, 0.0071, 0.068]}}, "fermi_level_above_the_conduction_band_bottom_eV": {"300 K": [-0.21, -0.15, -0.09, -0.03], "600 K": [-0.47, -0.35, -0.23, -0.11], "900 K": [-0.73, -0.56, -0.38, -0.19]}, "conductivity_mass_in_electron_masses": {"300 K": [25, 25, 25, 25], "600 K": [36, 36, 36, 37], "900 K": [49, 49, 49, 50]}, "seebeck_mass_in_electron_masses": {"300 K": [20, 20, 20, 19], "600 K": [12, 12, 12, 11], "900 K": [8.2, 8.2, 8.2, 7.9]}, "highest_power_factor_over_relaxation_time_1e10_W_per_m_K2_s": {"300 K": 8.9, "600 K": 7.1, "900 K": 5.4}, "doping_at_that_power_factor_per_cm3": {"300 K": 1e+21, "600 K": 1e+21, "900 K": 1e+21}, "seebeck_coefficient_at_that_power_factor_microvolt_per_K": {"300 K": -283, "600 K": -306, "900 K": -310}, "gap_of_these_bands_eV": 9.3}, "ground_state": {"method": "r²SCAN", "program": "dft", "energy_above_hull_meV_per_atom": 15, "magnetic_order": "none"}, "notes_on_the_results": {"notes": ["The electrons are so heavy that they may hop rather than move in bands, which the calculation assumes.", "The bands are r²SCAN's, corrected by a fit to HSE06's own levels at 43 k-points. Near the edges the fit misses a point that is left out of it by about 2 meV, on average.", "The bands have a gap of 9.30 eV, against a gap of 7.44 eV in r²SCAN with spin–orbit coupling.", "Within 0.3 eV of their bottom, the conduction bands have minima at Γ (one valley), at Γ (one valley, 0.02 eV higher) and at Γ (one valley, 0.04 eV higher).", "The highest power factor is sought among the dopings of 10¹⁷ to 10²¹ per cm³ that give the coefficient the carriers' own sign, and leave the Fermi level within 0.5 eV of the gap. At 300, 600 and 900 K it is still rising at one of those limits."]}, "run_times": {"this_property": ["r²SCAN+SOC single point with band energies, 4 runs (12 atoms, 72 k-points): from 7 s (bands at 38 k-points) to 13 s (bands at 95 k-points) on 16 vCPUs (AMD EPYC), summing to 40 s.", "Gaussian-process model of a hybrid's correction to the bands, 3 runs: 1 to 2 s each on 4 vCPUs (AMD EPYC), summing to 5 s.", "HSE06+SOC single point with band energies, 2 runs (12 atoms, 36 k-points, light settings): 78 s (bands at 20 k-points) and 79 s (bands at 16 k-points) on 16 vCPUs (AMD EPYC).", "BoltzTraP2, band interpolation and Boltzmann transport (12 atoms, 16 bands, 188 irreducible k-points): 5 s on 4 vCPUs (AMD EPYC).", "BoltzTraP2, band interpolation and search for valleys (12 atoms, 16 bands, 188 irreducible k-points): 2 s on 4 vCPUs (AMD EPYC).", "Together these used 53 vCPU-minutes."]}}